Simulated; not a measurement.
{"formula": "RbCeIn2I6", "space_group": "R3", "property": "band gap", "method": {"name": "HSE06, without phonons or spin–orbit coupling", "program": "dft", "known_error": "We have no test on such magnets, and in our tests on 44 magnetic insulators of 3d metals HSE06 missed the measured gap by 0.7 eV on average."}, "notes": ["The least direct gap is taken within one spin.", "Spin–orbit coupling, which is left out, may narrow this gap.", "In our tests on 207 iodides, it took 0.2 eV off the gap in the median, and up to 0.5.", "Coordinates of k are in the reciprocal axes of the conventional cell.", "The remaining notes are on the crystal's structure and ground state.", "r²SCAN+U can choose the wrong magnetic order, or give one to a crystal that really has none."], "caution": "The crystal's structure or ground state is in some doubt; see the notes after the results.", "values": {"band_gap_eV": 2.97, "gap_type": "between opposite spins", "valence_top_at": "Γ", "conduction_bottom_at": "zone-boundary point k = (0.5, 0, 0.5)", "least_direct_gap_eV": 3.03, "least_direct_gap_at": "Γ", "band_gap_with_spin_orbit_eV": null, "sizes_of_the_largest_moments_within_atomic_spheres_μB": {"Ce": 1.01}}, "structure": {"cell": {"a": 8.736, "c": 22.638}, "sites": [["Rb", "3a", 0, 0, 0], ["Ce", "3a", 0, 0, 0.4862], ["In", "3a", 0, 0, 0.2904], ["In", "3a", 0, 0, 0.8032], ["I", "9b", 0.0137, 0.38, 0.227], ["I", "9b", 0.0255, 0.7319, 0.3968]], "relaxed_in": "r²SCAN+U (U = 1 eV on Ce)", "starting_structure": "a calculated one from the Alexandria database"}, "ground_state": {"method": "r²SCAN+U", "program": "dft", "energy_above_hull_meV_per_atom": 39, "band_gap_eV": 1.56, "band_gap_with_spin_orbit_eV": 1.51, "magnetic_order": "ferromagnetic", "kind_of_order_is_decided_in_this_method": false}, "notes_on_the_results": {"notes": ["The valence top is in the minority spin, and the conduction bottom in the other.", "HSE06 with spin–orbit coupling isn't set up here for magnets. The change that the coupling makes in r²SCAN+U would leave a gap of 2.92 eV, but what it does to this partly filled shell there needn't hold in HSE06.", "The remaining notes are on the crystal's structure and ground state.", "The magnetic order is undecided, since the lowest states are too close to rank with confidence. The spins lie 8.7 Å or more apart and hardly couple, so they would be paramagnetic at all but the lowest temperatures."]}, "run_times": {"this_property": ["HSE06 single point with band energies (10 atoms, 16 k-points, bands at 3 k-points, spin-polarised): 6.1 min on 16 vCPUs (Intel Xeon)."]}}